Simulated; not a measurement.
{"formula": "Zr4Mn4Si7", "space_group": "I4/mmm", "property": "magnetic moments under pressure", "method": {"name": "r²SCAN, from cells of slightly less and more volume with the shape and atoms relaxed, at 0 K", "program": "dft", "known_error": "In our tests of r²SCAN on three strongly magnetic metals, the net moment's fall with pressure was within 12% of the measured one in two of them, but three times too small in YFe₂, and in 29 crystals whose d ln m/d ln V was 1 or more, another meta-GGA found no magnetic order in half, and typically differed by a factor of two in the rest."}, "notes": ["The remaining notes are on the crystal's structure and ground state.", "r²SCAN can give a metal moments that are too large, or that the real one lacks, and can choose the wrong order."], "caution": "Some of these results are doubtful; see the notes after them.", "values": {"log_moment_slope_with_log_volume": 2.38, "hydrostatic_bulk_modulus_GPa": 145}, "structure": {"cell": {"a": 13.18, "c": 5.115}, "sites": [["Zr", "8h", 0.362, 0.362, 0], ["Zr", "8i", 0.1965, 0, 0], ["Mn", "16k", 0.148, 0.648, 0.25], ["Si", "4e", 0, 0, 0.2488], ["Si", "8h", 0.2091, 0.2091, 0], ["Si", "8i", 0.4085, 0, 0], ["Si", "8j", 0.2035, 0.5, 0]], "relaxed_in": "r²SCAN", "starting_structure": "a calculated one from the Materials Cloud three-dimensional crystals database, as copied in the data set Massive Atomic Diversity"}, "ground_state": {"method": "r²SCAN", "program": "dft", "energy_above_hull_meV_per_atom": 5, "magnetic_order": "antiferromagnetic"}, "notes_on_the_results": {"notes": ["With 2% less and more volume (steps of 0.02 in ln V), and the shape and atoms relaxed, in the same magnetic order, the pressure changes by +3.08 and −2.73 GPa, which is a bulk modulus of 145 GPa. Each 1% of volume changes a by 0.31% and c by 0.37%.", "The integral of the spin density's size, which is 0.71 μB per atom, changes by −4.57% when squeezed and by +4.96% when stretched, so d ln m/d ln V is 2.38.", "Its elastic constants didn't settle whether the structure is mechanically stable, and these results are for it with its symmetry kept."]}, "run_times": {"this_property": ["r²SCAN relaxation in a fixed cell, 5 runs (60 atoms, 108 k-points, spin-polarised): from 2.2 min (2 steps) to 4.5 min (4 steps) on 16 vCPUs (AMD EPYC), summing to 16 min."]}}